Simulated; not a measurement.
{"title": "Ti dissolved in Ta₂N", "series": ["Guests in Ta₂N, between the sites", "Guests in Ta₂N, on the Ta site", "Ti in conducting nitrides, between the sites", "Ti in conducting nitrides, on a metal's site"], "method": "Plane-wave PAW DFT in our DFT code, in a neutral periodic cell of the ideal crystal, of fixed size, at 0 K, with no zero-point energy or spin–orbit coupling. The learned potential PET-OMat-S 1.0 proposed starting structures, and gives none of the values. r²SCAN relaxed them with quicker settings: a 2×2×2 k-mesh, a smearing of 0.2 eV, coarser grids, larger cores for a host's late metals, and plane waves that fade out around 390 eV. r²SCAN's energies are single points at those structures, on a 6×6×6 mesh (interpolated from a coarser one) with that cutoff at 510 eV and a search for lower electronic and magnetic states, and are extrapolated from a smearing of 0.1 eV to none. PBEsol, RPBE and optB86b-vdW gave single points on the coarse mesh, with spin only where r²SCAN has moments and with those structures stretched to each one's own lattice, and take r²SCAN's correction for the mesh. Tantalum has 13 valence electrons.", "definitions": "A solution energy is that of putting one guest atom in the crystal, and is positive where that costs energy. The guest comes from hexagonal close-packed Ti. A removed host atom goes to a reservoir at either of two limits. Each is where the host meets that pure element (body-centred cubic Ta; N₂ gas) or, if that comes first, where the other element's vacancies cost nothing. Each method has its own limits, which are named as in r²SCAN. These are outer bounds, which ignore antisites, the host's other compounds and any that the guest would form. A relaxation volume is by how much the defect would swell the crystal at a fixed shape (which the bulk modulus also assumes), from the cell's pressure. The strain energy is roughly what that swelling would take off the solution energy, and hasn't been taken off. A route's highest saddle includes the making of any vacancy, and so is its activation energy in equilibrium, along its easiest direction. Routes and sites that aren't listed aren't compared, and may be lower.", "known_errors": "These solution energies haven't been checked against measurements. Interstitials' barriers in compounds haven't been checked against measurements. In compounds, activation energies were on average 51% off the measured ones, and 9 of 10 were too high. That misses our mark for the values. In tests, a final mesh 1.6 times as dense moved 9 solution energies by 0.03 eV on average (0.9% of their size, and 0.06 eV at most). Cells of twice the size moved 15 solution energies by 0.05 eV on average (1.4% of their size, and 0.19 eV at most). VASP in our DFT code's place moved 9 solution energies by 0.01 eV on average (0.3% of their size, and 0.03 eV at most).", "doubts": ["Some of these results are doubtful; see the notes after them."], "host": {"name": "Ta₂N", "structure": "ε-Fe₂N type, a hexagonal metal with half its octahedral holes filled", "space_group": "P-31m (162)", "r²SCAN lattice constants, Å": [5.29, 5.29, 4.931], "r²SCAN bulk modulus, GPa": 298, "supercell": "108 sites, at least 11.67 Å from their images", "formation energy, eV per atom": {"r²SCAN": -1.03, "PBEsol": -1.06, "RPBE": -0.78, "optB86b-vdW": -1.03}, "r²SCAN mean Bader charges, e": {"Ta": 0.93, "N": -1.86}, "r²SCAN chemical potentials, in eV from the pure elements'": {"Ta-rich": {"Ta": 0.0, "N": -3.09}, "N-rich": {"Ta": -1.54, "N": 0.0}}}, "sites": {"on the Ta site": {"solution energy, eV": {"against pure Ta": {"r²SCAN": -0.93, "PBEsol": -0.88, "RPBE": -0.85, "optB86b-vdW": -0.88}, "Ta-rich": {"r²SCAN": -0.93, "PBEsol": -0.88, "RPBE": -0.85, "optB86b-vdW": -0.88}, "N-rich": {"r²SCAN": -2.47, "PBEsol": -2.46, "RPBE": -2.02, "optB86b-vdW": -2.43}}, "agreement": "r²SCAN, PBEsol, RPBE and optB86b-vdW put its value against pure Ta from -0.93 to -0.85 eV, a spread of 9% of r²SCAN's value.", "in r²SCAN": {"guest's nearest atoms' distances, Å": {"N": [2.13, 2.13, 2.13]}, "guest's Bader charge, e": 1.35, "guest's Bader volume, Å³": 10.1, "guest's moment, μB": 0.0, "relaxation volume, Å³": -1.7, "those distances in the perfect crystal, Å": {"N": [2.14, 2.16, 2.16]}, "guest's distance from the site, Å": 0.02, "largest move of a host atom, Å": 0.03, "strain energy of the fixed cell, eV": 0.0, "atoms around the guest (x y z from it, Å)": "N -0.85 1.52 -1.22; N -0.85 -1.52 -1.22; N 1.76 0.00 1.21; Ta 0.89 -1.52 2.42; Ta 0.89 1.52 2.42; Ta -1.76 0.00 2.45; Ta -1.74 0.00 -2.46; Ta -2.62 -1.53 0.01; Ta -2.62 1.53 0.02; Ta 0.89 1.53 -2.49; Ta 0.89 -1.53 -2.49; Ta 0.01 -3.05 0.01; Ta 0.01 3.05 0.01; Ta 2.65 -1.52 0.01; Ta 2.65 1.52 0.01"}}, "added, as an interstitial": {"solution energy, eV": {"r²SCAN": 6.94, "PBEsol": 6.97, "RPBE": 6.75, "optB86b-vdW": 6.75}, "agreement": "r²SCAN, PBEsol, RPBE and optB86b-vdW put it from 6.75 to 6.97 eV, a spread of 3% of r²SCAN's value.", "in r²SCAN": {"form": "The guest lies off the sites, 1.17 Å from the nearest. Empty or shared site: N (1.2 Å from the guest). An atom of N (2.0 Å from the guest) lies off the sites, 1.98 Å from an atom of Ta.", "guest's nearest atoms' distances, Å": {"N": [1.98], "Ta": [2.16, 2.41, 2.41]}, "guest's Bader charge, e": 0.69, "guest's Bader volume, Å³": 10.4, "guest's moment, μB": 0.0, "relaxation volume, Å³": 21.1, "atoms around the guest (x y z from it, Å)": "N 0.97 -1.67 -0.41; Ta -1.08 1.87 -0.08; Ta -0.97 -2.21 0.00; Ta 2.40 -0.26 0.00; Ta 0.99 1.31 -2.35; Ta -1.63 -0.20 -2.35; Ta 1.01 1.31 2.54; Ta -1.64 -0.22 2.54; Ta 0.97 -1.69 -2.39; N -2.58 1.37 1.36; N 0.10 2.92 1.36; Ta 1.02 -1.76 2.59; Ta 1.87 2.81 0.11; Ta -3.37 -0.21 0.11; N 2.85 1.31 1.33; N -2.56 -1.81 1.33", "strain energy of the fixed cell, eV": 0.29}}}, "compared": {"Ta-rich": {"lowest of these sites": {"r²SCAN": "Ta site", "PBEsol": "Ta site", "RPBE": "Ta site", "optB86b-vdW": "Ta site"}, "each route's highest saddle over the guest on its lowest site, eV": {"as an interstitial": {"r²SCAN": 8.86, "PBEsol": 8.67, "RPBE": 8.59, "optB86b-vdW": 8.46}, "by Ta vacancies": {"r²SCAN": 6.12, "PBEsol": 6.33, "RPBE": 5.62, "optB86b-vdW": 6.09}}, "lowest of these routes": {"r²SCAN": "by Ta vacancies", "PBEsol": "by Ta vacancies", "RPBE": "by Ta vacancies", "optB86b-vdW": "by Ta vacancies"}}, "N-rich": {"lowest of these sites": {"r²SCAN": "Ta site", "PBEsol": "Ta site", "RPBE": "Ta site", "optB86b-vdW": "Ta site"}, "each route's highest saddle over the guest on its lowest site, eV": {"as an interstitial": {"r²SCAN": 10.41, "PBEsol": 10.25, "RPBE": 9.76, "optB86b-vdW": 10.01}, "by Ta vacancies": {"r²SCAN": 4.58, "PBEsol": 4.74, "RPBE": 4.45, "optB86b-vdW": 4.54}}, "lowest of these routes": {"r²SCAN": "by Ta vacancies", "PBEsol": "by Ta vacancies", "RPBE": "by Ta vacancies", "optB86b-vdW": "by Ta vacancies"}}}, "notes_on_the_results": {"doubts": ["With the quicker settings r²SCAN also found a structure 0.44 eV under the lowest interstitial, in which the defect has come apart or disordered the host. It isn't counted.", "The route as an interstitial has doubts, which its own record lists."]}, "run_times": ["r²SCAN relaxation of the perfect supercell, in our DFT code (108 atoms): 62 s on 16 vCPUs (AMD EPYC).", "r²SCAN single points at the full cutoff, on the fine mesh with a search for lower electronic states, and on the coarse mesh, in our DFT code, 7 runs (108 to 109 atoms): 302 to 1,046 s each on 32 vCPUs (AMD EPYC, Intel Xeon).", "single points in PBEsol, RPBE, optB86b-vdW, in our DFT code, 3 runs (108 to 109 atoms): 112 to 1,318 s each on 8 vCPUs (AMD EPYC, Intel Xeon).", "relaxations of a reference crystal or molecule in each functional, in our DFT code, 8 runs (1 to 9 atoms): 5 to 60 s each on 8 vCPUs (AMD EPYC).", "a search for single sites' forms with the learned potential PET-OMat-S 1.0, which only proposes structures (108 atoms): 95 s on 4 vCPUs (AMD EPYC).", "r²SCAN relaxations of one site, in our DFT code (108 atoms): 225 s on 8 vCPUs (AMD EPYC).", "a search for forms and paths with the learned potential PET-OMat-S 1.0, which only proposes structures (109 atoms): 2,613 s on 8 vCPUs (AMD EPYC).", "a stretch of the search for the lowest path, which is many r²SCAN relaxations and elastic bands, in our DFT code, 12 runs (109 atoms): 1,074 to 4,136 s each on 16 vCPUs (AMD EPYC, Intel Xeon).", "single points in HSE06, in our DFT code (109 atoms): 55 s on one H100."]}